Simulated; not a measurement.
{"series": "Exchange of MeCp in Zr(MeCp)2Me(OMe) with a co-reactant, in the gas", "what_changes": "the co-reactant", "about": "These values are gathered from the members' own records, and the series may have further members that aren't given here. A pair of members is compared in the methods that have both. The methods disagree on it if two put it in opposite orders, each by more than any stated margin, and it's otherwise too close to tell if one is within that margin. Signs are counted likewise. A percentage is null where the mean size is within the margin. Agreement between methods doesn't show that they're right.", "quantities": [{"quantity": "the reaction's enthalpy at 298 K, in kJ/mol", "methods_and_checks": ["Single points, in Gaussian bases, on PBE0-D3(BJ) structures, with shared vibrational and spin–orbit terms. CCSD(T) is in a triple-zeta basis, with MP2's correction to quadruple zeta. A member may never have been made. The check that follows covers only the members that are marked as within it. On 30 measured exchange enthalpies (nearly all the mean, per ligand, of replacing all of a centre's halides, methyls or hydrides with HF or water), ωB97M-V is off by a mean of 5 kJ/mol (11%), and passes the marks that were set beforehand."], "members": [{"member": "HF, which leaves F on the centre and gives H–MeCp", "ωB97M-V": -29.2, "PBE0-D3(BJ)": -28.9, "r²SCAN-D4": -41.5, "ωB97M(2)": -20.7, "CCSD(T)": -18.8}, {"member": "NH3, which leaves NH2 on the centre and gives H–MeCp", "ωB97M-V": 90.3, "PBE0-D3(BJ)": 87.1, "r²SCAN-D4": 83.0, "ωB97M(2)": 97.5, "CCSD(T)": 92.4}, {"member": "H2O, which leaves OH on the centre and gives H–MeCp", "ωB97M-V": 26.0, "PBE0-D3(BJ)": 25.8, "r²SCAN-D4": 17.4, "ωB97M(2)": 33.8, "CCSD(T)": 31.8}], "agreement": {"margin": 4.0, "all methods": {"on_each_member's_sign": {"agree": 3, "disagree": 0}, "on_each_pair's_order": {"agree": 3, "disagree": 0}}, "PBE0-D3(BJ) against ωB97M-V": {"on_each_member's_sign": {"agree": 3, "disagree": 0}, "on_each_pair's_order": {"agree": 3, "disagree": 0}, "mean_difference": -1.03, "mean_absolute_difference_as_percent_of_the_mean_size": 2.5, "mean_absolute_difference_in_changes_between_members_as_percent_of_their_mean_size": 2.9}, "r²SCAN-D4 against ωB97M-V": {"on_each_member's_sign": {"agree": 3, "disagree": 0}, "on_each_pair's_order": {"agree": 3, "disagree": 0}, "mean_difference": -9.4, "mean_absolute_difference_as_percent_of_the_mean_size": 19.4, "mean_absolute_difference_in_changes_between_members_as_percent_of_their_mean_size": 4.2}, "ωB97M(2) against ωB97M-V": {"on_each_member's_sign": {"agree": 3, "disagree": 0}, "on_each_pair's_order": {"agree": 3, "disagree": 0}, "mean_difference": 7.83, "mean_absolute_difference_as_percent_of_the_mean_size": 16.2, "mean_absolute_difference_in_changes_between_members_as_percent_of_their_mean_size": 1.1}, "CCSD(T) against ωB97M-V": {"on_each_member's_sign": {"agree": 3, "disagree": 0}, "on_each_pair's_order": {"agree": 3, "disagree": 0}, "mean_difference": 6.1, "mean_absolute_difference_as_percent_of_the_mean_size": 12.6, "mean_absolute_difference_in_changes_between_members_as_percent_of_their_mean_size": 6.9}}}, {"quantity": "the saddle point's enthalpy over the separate reactants at 298 K, in kJ/mol", "methods_and_checks": ["Single points, in Gaussian bases, on PBE0-D3(BJ) structures, with shared vibrational and spin–orbit terms. CCSD(T) is in a triple-zeta basis, with MP2's correction to quadruple zeta. A member may never have been made. The check that follows covers only the members that are marked as within it. A check on 9 measured activation energies (of β-hydride elimination from alkyls of B, Al and Ga, and of the decay of SiH4, Si2H6 and GeH4) missed its marks, as only 5 gave a saddle in PBE0. With ωB97M-V added for such saddles, 9 of the same cases give one, and ωB97M-V is off by a mean of 10 kJ/mol (6.3%), and most on Si2H6, whose saddle lies under its products. Its changes between like molecules are 83% off, and too few are clear for a verdict. Any complex of the two reactants isn't calculated here. Where a Lewis acid meets a base such as NH3 or H2O, the barrier from their complex can be higher by 100 kJ/mol or more."], "members": [{"member": "HF, which leaves F on the centre and gives H–MeCp", "ωB97M-V": 51.4, "PBE0-D3(BJ)": 44.4, "r²SCAN-D4": 27.9, "ωB97M(2)": 59.6, "CCSD(T)": 63.0}, {"member": "NH3, which leaves NH2 on the centre and gives H–MeCp", "ωB97M-V": 143.9, "PBE0-D3(BJ)": 127.6, "r²SCAN-D4": 119.8, "ωB97M(2)": 150.5, "CCSD(T)": 147.2}, {"member": "H2O, which leaves OH on the centre and gives H–MeCp", "ωB97M-V": 88.3, "PBE0-D3(BJ)": 77.7, "r²SCAN-D4": 63.9, "ωB97M(2)": 94.8, "CCSD(T)": 95.2}], "agreement": {"margin": 4.0, "all methods": {"on_each_member's_sign": {"agree": 3, "disagree": 0}, "on_each_pair's_order": {"agree": 3, "disagree": 0}}, "PBE0-D3(BJ) against ωB97M-V": {"on_each_member's_sign": {"agree": 3, "disagree": 0}, "on_each_pair's_order": {"agree": 3, "disagree": 0}, "mean_difference": -11.3, "mean_absolute_difference_as_percent_of_the_mean_size": 12.0, "mean_absolute_difference_in_changes_between_members_as_percent_of_their_mean_size": 10.1}, "r²SCAN-D4 against ωB97M-V": {"on_each_member's_sign": {"agree": 3, "disagree": 0}, "on_each_pair's_order": {"agree": 3, "disagree": 0}, "mean_difference": -24.0, "mean_absolute_difference_as_percent_of_the_mean_size": 25.4, "mean_absolute_difference_in_changes_between_members_as_percent_of_their_mean_size": 1.0}, "ωB97M(2) against ωB97M-V": {"on_each_member's_sign": {"agree": 3, "disagree": 0}, "on_each_pair's_order": {"agree": 3, "disagree": 0}, "mean_difference": 7.1, "mean_absolute_difference_as_percent_of_the_mean_size": 7.5, "mean_absolute_difference_in_changes_between_members_as_percent_of_their_mean_size": 1.8}, "CCSD(T) against ωB97M-V": {"on_each_member's_sign": {"agree": 3, "disagree": 0}, "on_each_pair's_order": {"agree": 3, "disagree": 0}, "mean_difference": 7.27, "mean_absolute_difference_as_percent_of_the_mean_size": 7.7, "mean_absolute_difference_in_changes_between_members_as_percent_of_their_mean_size": 9.0}}}]}